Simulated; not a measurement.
{"material": "amorphous SiO₂/largely crystalline HfO₂ with an oxide layer of 50% Dy and 50% Sr", "family": "dipole layers between amorphous silica and largely crystalline hafnia", "design": {"dopant": "Dy", "codopant": "Sr", "share": 50}, "added_cations_1e14_per_cm2": {"Dy": 3.63, "Sr": 3.63}, "method": "Learned potentials made this structure. NEP89 quenched the two films, and PET-MAD relaxed them, and then, with every mass set to 25 u, melted the middle of the stack at 5000 K, held it at 3200 K for 4.5 ps, cooled it to 1400 K in 9 ps and then to 100 K, and relaxed it. r²SCAN in our DFT code at 500 eV (PAW, Γ point, dipole correction) then relaxed it for up to 12 steps, towards 0.12 eV/Å. Atoms tagged 0 stayed where the potentials put them, and those tagged 2 moved as one body. The undoped stacks' and crystalline oxides' values were calculated beforehand in our DFT code, with the same PAW files. A threshold shift is the vacuum step of a blank, which is the same stack with a layer of HfO₂, less this stack's. The learned potential is poor for open 4f shells, so it melted Y in place of Dy, and only the DFT relaxation tells the two apart. There Dy is trivalent, with its 4f electrons held in the core, so their levels are left out of the gap.", "check_against_measurements": "This method missed its check: for six elements, differences between mean shifts were 0.32 V off, where 0.25 was allowed and predicting no change gives 0.44. That supports a large change's direction, and not its size. The other quantities are unchecked. Measured with Dy alone, in other stacks: about −0.25 V from a 1 nm cap, of which an unknown share reached the interface (Van Elshocht et al., Journal of Vacuum Science and Technology B 27, 209, 2009). Measured with Sr alone, in other stacks: the most negative of five caps of unknown dose (Kirsch et al., Applied Physics Letters, 2008), whose shifts were 0.25 to 0.6 V in size (Sivasubramani et al., VLSI Symposium 2007).", "limits": "There is no silicon channel, gate metal or fixed charge, and the layer was put at the interface by hand. The potentials have no explicit long-range electrostatics. PET-MAD's energies favour large dipoles more than r²SCAN's do, so it probably exaggerates differences between layers. The slab's free faces can set its gap. The melt's height is fixed by an assumed volume for each oxide, which the added thickness mostly repeats.", "note": "This is one small glass. Its step scatters from glass to glass by 0.6 to 1.2 V, depending on the layer, so only the mean of many is a prediction. A state's shares are as our DFT code divides it among the atoms, and another division would give other shares.", "caution": "Some of these results are doubtful; see the notes after them.", "zero_of_the_shifts": "The blank only adds HfO₂ to HfO₂, which should shift nothing, yet its vacuum step lies 0.26 ± 0.05 V from that of the stack with no layer, for an unknown cause. So the zero of these shifts is unsure by about that much, and those from the blank were mostly more negative than the measured ones.", "threshold_shift_of_all_cells_V": {"mean": -0.905, "standard_error": 0.085, "cells": 127, "mean_from_the_stack_with_no_layer": -0.65}, "r2SCAN": {"vacuum_step_hafnia_less_silica_eV": 1.005, "slab_gap_eV": 3.425, "highest_filled_state_shares": {"Si": 0.0, "O": 0.95, "Hf": 0.04, "Sr": 0.01, "Dy": 0.0}, "lowest_empty_state_shares": {"Si": 0.26, "O": 0.71, "Hf": 0.0, "Sr": 0.03, "Dy": 0.0}, "threshold_shift_V": -3.087, "largest_force_left_eV_per_angstrom": 0.055, "dopants": {"Dy": {"effective_coordination_number": 5.21, "oxygen_bond_angstrom": 2.245, "share_of_its_oxygens_on_Si": 0.53, "share_of_its_oxygens_on_Hf": 0.53}, "Sr": {"effective_coordination_number": 5.33, "oxygen_bond_angstrom": 2.577, "share_of_its_oxygens_on_Si": 0.62, "share_of_its_oxygens_on_Hf": 0.38}}, "Si_O_Si_bridges": 43, "oxygens_on_one_Si": 11, "O_O_bonds": 0}, "structure_from_the_learned_potentials": {"cell_angstrom": [10.5, 10.5, 29.0], "elements": "Si Si Si O O Si O Si O O O O O Si O Si O Si O O O Si O O Si O O O O O Si Si Si O Si Si O Si O O O O Si O Si O O O O O Si Si O O O Si Si O O O Si O O Si O O O O O O O O Hf O O O Hf O O O O O O O O O O O Hf Hf O O O O Hf O Hf Hf Hf Hf Hf O O O O Hf O Hf O Hf Hf O O O O Hf O O Hf O Hf Hf Hf O O Hf Hf O Hf Hf O O O O Hf O O O O O O O O O Sr O O Sr Sr O Sr Dy Dy O Dy O O Dy O O O O", "tags": "100000100111101010100010000011111100110000011010001111111110111101101000122212212212222111111221112121211212122211211122211221112212212111221221111111111111111111", "positions_angstrom": [[4.868, 7.511, 11.326], [4.351, 6.326, 8.79], [2.448, 8.462, 7.941], [2.838, 4.144, 6.101], [7.627, 9.33, 5.244], [5.653, 1.527, 7.691], [5.192, 0.703, 8.996], [7.677, 0.293, 5.938], [6.146, 0.677, 6.371], [2.415, 3.889, 10.422], [7.887, 9.012, 12.012], [6.402, 7.054, 11.553], [3.9, 7.566, 12.578], [7.079, 5.138, 6.044], [8.442, 0.285, 13.961], [1.261, 4.443, 6.351], [4.172, 6.27, 10.384], [0.442, 7.311, 6.292], [4.825, 8.862, 10.383], [1.574, 8.473, 6.558], [0.241, 3.421, 5.55], [9.214, 2.897, 5.866], [9.603, 1.934, 12.253], [8.537, 1.519, 5.207], [8.112, 7.9, 5.874], [5.745, 7.101, 8.632], [7.882, 7.853, 7.494], [10.353, 6.924, 7.743], [10.364, 3.427, 10.19], [0.087, 1.56, 14.868], [0.14, 7.292, 9.344], [10.092, 1.909, 10.735], [8.137, 7.431, 11.38], [0.752, 5.928, 10.057], [7.291, 6.694, 8.484], [4.309, 4.074, 6.78], [6.407, 9.275, 14.32], [7.253, 10.026, 13.118], [3.362, 9.729, 8.289], [4.557, 2.524, 7.092], [8.149, 4.062, 5.482], [8.451, 0.153, 7.356], [8.473, 1.536, 8.224], [9.64, 7.951, 10.452], [4.159, 10.148, 9.668], [7.405, 5.312, 7.635], [1.415, 8.327, 9.224], [3.285, 7.091, 7.856], [7.002, 2.208, 8.294], [9.685, 7.836, 5.439], [6.218, 7.956, 15.39], [9.335, 1.642, 13.828], [7.962, 6.368, 9.886], [3.222, 4.503, 13.044], [0.887, 0.976, 10.659], [2.037, 0.665, 11.792], [5.794, 2.354, 12.767], [8.94, 1.327, 9.743], [10.185, 8.261, 15.99], [4.376, 4.826, 8.214], [3.166, 3.441, 11.844], [8.773, 6.443, 12.493], [4.688, 2.837, 11.519], [1.051, 4.382, 9.627], [0.984, 4.418, 7.971], [3.296, 0.355, 10.804], [4.695, 8.048, 16.037], [9.368, 2.627, 7.464], [6.391, 0.806, 12.473], [7.318, 6.586, 5.309], [1.026, 5.926, 5.713], [5.529, 4.662, 5.854], [1.293, 9.763, 19.597], [3.805, 6.43, 21.97], [6.292, 1.184, 23.729], [3.805, 9.929, 21.972], [6.415, 3.018, 19.652], [6.335, 6.43, 21.773], [1.088, 6.426, 21.794], [5.017, 4.624, 20.102], [6.292, 4.681, 23.727], [3.493, 1.176, 23.79], [7.629, 1.338, 19.776], [8.732, 8.178, 23.793], [1.047, 4.676, 23.75], [6.292, 8.186, 23.723], [9.062, 2.923, 21.978], [3.376, 1.401, 16.397], [6.572, 9.943, 19.582], [4.063, 8.303, 18.269], [5.146, 8.316, 20.055], [0.335, 4.644, 20.127], [8.273, 2.233, 17.022], [6.334, 9.937, 21.769], [2.344, 6.427, 23.373], [7.848, 10.135, 17.916], [0.983, 6.526, 19.6], [1.134, 2.805, 19.666], [10.18, 1.175, 22.273], [9.14, 1.124, 18.449], [7.585, 9.928, 23.357], [2.314, 5.932, 18.063], [1.089, 9.928, 21.792], [5.301, 2.809, 17.983], [2.468, 8.029, 19.62], [2.344, 2.926, 23.373], [8.576, 2.951, 14.408], [10.177, 4.675, 22.275], [7.516, 4.679, 19.376], [7.585, 6.428, 23.36], [2.344, 9.927, 23.374], [9.062, 9.926, 21.976], [10.47, 8.238, 20.215], [2.658, 9.795, 17.92], [6.337, 2.926, 21.77], [9.854, 3.249, 16.089], [5.11, 1.176, 20.113], [10.343, 1.19, 20.17], [7.585, 2.924, 23.359], [3.492, 8.177, 23.789], [4.923, 4.68, 22.254], [3.976, 4.713, 18.007], [6.53, 6.364, 19.67], [1.089, 2.921, 21.791], [3.808, 2.928, 21.974], [9.014, 8.369, 17.571], [3.755, 1.22, 18.369], [1.958, 7.13, 14.7], [4.922, 8.181, 22.251], [4.925, 1.179, 22.253], [5.117, 6.443, 18.212], [1.048, 8.178, 23.75], [8.731, 4.674, 23.791], [10.131, 6.718, 18.148], [10.178, 8.177, 22.275], [0.111, 2.569, 17.949], [10.411, 9.993, 18.08], [7.616, 8.025, 19.355], [1.049, 1.179, 23.75], [8.735, 1.174, 23.792], [2.832, 3.197, 18.688], [9.062, 6.427, 21.981], [3.491, 4.679, 23.788], [2.321, 1.028, 19.789], [1.311, 7.735, 12.488], [9.23, 5.128, 15.698], [7.404, 7.921, 16.449], [6.516, 4.222, 10.319], [1.386, 9.964, 15.709], [6.22, 6.551, 14.533], [6.286, 1.13, 16.11], [0.667, 6.229, 16.201], [7.866, 5.135, 13.984], [3.973, 4.658, 16.027], [3.909, 6.324, 14.474], [6.863, 3.566, 12.517], [2.374, 2.138, 12.508], [2.962, 2.975, 15.001], [5.102, 2.343, 14.202], [1.67, 10.075, 12.874], [1.18, 4.03, 15.737], [5.186, 10.063, 18.088]]}, "structure_after_r2SCAN": {"cell_angstrom": [10.5, 10.5, 29.0], "elements": "Si Si Si O O Si O Si O O O O O Si O Si O Si O O O Si O O Si O O O O O Si Si Si O Si Si O Si O O O O Si O Si O O O O O Si Si O O O Si Si O O O Si O O Si O O O O O O O O Hf O O O Hf O O O O O O O O O O O Hf Hf O O O O Hf O Hf Hf Hf Hf Hf O O O O Hf O Hf O Hf Hf O O O O Hf O O Hf O Hf Hf Hf O O Hf Hf O Hf Hf O O O O Hf O O O O O O O O O Sr O O Sr Sr O Sr Dy Dy O Dy O O Dy O O O O", "tags": "100000100111101010100010000011111100110000011010001111111110111101101000122212212212222111111221112121211212122211211122211221112212212111221221111111111111111111", "positions_angstrom": [[4.858, 7.531, 11.292], [4.351, 6.326, 8.79], [2.448, 8.462, 7.941], [2.838, 4.144, 6.101], [7.627, 9.33, 5.244], [5.653, 1.527, 7.691], [5.202, 0.696, 8.978], [7.677, 0.293, 5.938], [6.146, 0.677, 6.371], [2.393, 3.918, 10.29], [7.81, 9.088, 11.804], [6.388, 7.055, 11.51], [3.82, 7.659, 12.467], [7.079, 5.138, 6.044], [8.29, 0.345, 13.803], [1.261, 4.443, 6.351], [4.184, 6.255, 10.373], [0.442, 7.311, 6.292], [4.874, 8.852, 10.308], [1.574, 8.473, 6.558], [0.241, 3.421, 5.55], [9.214, 2.897, 5.866], [9.668, 1.844, 12.148], [8.537, 1.519, 5.207], [8.112, 7.9, 5.874], [5.745, 7.101, 8.632], [7.882, 7.853, 7.494], [10.353, 6.924, 7.743], [10.316, 3.451, 10.15], [-0.024, 1.552, 14.752], [0.128, 7.316, 9.331], [10.128, 1.905, 10.643], [8.111, 7.49, 11.32], [0.696, 5.947, 10.051], [7.291, 6.694, 8.484], [4.309, 4.074, 6.78], [6.247, 9.327, 14.03], [7.147, 10.095, 12.9], [3.362, 9.729, 8.289], [4.557, 2.524, 7.092], [8.149, 4.062, 5.482], [8.451, 0.153, 7.356], [8.473, 1.536, 8.224], [9.614, 8.011, 10.38], [4.18, 10.141, 9.655], [7.405, 5.312, 7.635], [1.424, 8.323, 9.22], [3.285, 7.091, 7.856], [7.002, 2.208, 8.294], [9.685, 7.836, 5.439], [6.102, 8.033, 15.125], [9.262, 1.648, 13.694], [7.972, 6.386, 9.873], [3.204, 4.583, 12.853], [0.964, 1.045, 10.468], [2.027, 0.718, 11.684], [5.739, 2.392, 12.552], [8.96, 1.282, 9.71], [10.071, 8.31, 15.631], [4.376, 4.826, 8.214], [3.15, 3.493, 11.696], [8.795, 6.561, 12.449], [4.645, 2.886, 11.306], [1.001, 4.411, 9.605], [0.984, 4.418, 7.971], [3.334, 0.336, 10.8], [4.585, 8.133, 15.765], [9.368, 2.627, 7.464], [6.329, 0.865, 12.198], [7.318, 6.586, 5.309], [1.026, 5.926, 5.713], [5.529, 4.662, 5.854], [1.204, 9.855, 19.265], [3.718, 6.519, 21.606], [6.205, 1.273, 23.366], [3.718, 10.019, 21.608], [6.364, 3.1, 19.3], [6.247, 6.52, 21.409], [1.0, 6.515, 21.43], [4.936, 4.705, 19.731], [6.204, 4.77, 23.363], [3.405, 1.265, 23.426], [7.551, 1.414, 19.441], [8.644, 8.267, 23.429], [0.959, 4.766, 23.386], [6.205, 8.276, 23.359], [8.974, 3.012, 21.614], [3.304, 1.435, 16.089], [6.497, 10.02, 19.24], [3.98, 8.379, 17.953], [5.072, 8.399, 19.703], [0.249, 4.73, 19.76], [8.147, 2.368, 16.759], [6.246, 10.026, 21.405], [2.256, 6.516, 23.009], [7.771, 10.226, 17.57], [0.898, 6.614, 19.265], [1.05, 2.889, 19.336], [10.092, 1.264, 21.909], [9.058, 1.201, 18.111], [7.497, 10.017, 22.994], [2.231, 6.003, 17.732], [1.001, 10.017, 21.428], [5.218, 2.889, 17.654], [2.381, 8.11, 19.282], [2.256, 3.015, 23.009], [8.537, 3.019, 14.148], [10.089, 4.764, 21.912], [7.438, 4.772, 19.025], [7.497, 6.517, 22.996], [2.256, 10.016, 23.01], [8.974, 10.015, 21.612], [10.375, 8.339, 19.843], [2.588, 9.897, 17.632], [6.249, 3.015, 21.406], [9.768, 3.343, 15.843], [5.031, 1.265, 19.754], [10.261, 1.262, 19.807], [7.497, 3.013, 22.995], [3.404, 8.266, 23.425], [4.836, 4.769, 21.89], [3.912, 4.782, 17.735], [6.457, 6.454, 19.317], [1.002, 3.01, 21.427], [3.72, 3.018, 21.61], [8.951, 8.472, 17.241], [3.671, 1.3, 18.081], [1.902, 7.252, 14.532], [4.835, 8.27, 21.888], [4.837, 1.269, 21.889], [5.039, 6.529, 17.868], [0.96, 8.268, 23.386], [8.643, 4.763, 23.427], [10.044, 6.815, 17.821], [10.09, 8.267, 21.911], [0.038, 2.645, 17.622], [10.346, 10.082, 17.707], [7.537, 8.116, 19.007], [0.961, 1.268, 23.386], [8.647, 1.263, 23.428], [2.731, 3.269, 18.336], [8.974, 6.516, 21.617], [3.403, 4.768, 23.424], [2.234, 1.123, 19.482], [1.142, 7.818, 12.416], [9.108, 5.211, 15.483], [7.313, 8.018, 16.142], [6.449, 4.284, 10.202], [1.362, 10.0, 15.454], [6.097, 6.61, 14.301], [6.176, 1.197, 15.872], [0.565, 6.294, 15.934], [7.761, 5.213, 13.823], [3.919, 4.673, 15.756], [3.812, 6.365, 14.316], [6.81, 3.604, 12.329], [2.355, 2.199, 12.375], [2.871, 3.03, 14.776], [5.021, 2.371, 13.959], [1.565, 10.156, 12.748], [1.068, 4.132, 15.375], [5.115, 10.142, 17.749]]}, "notes_on_the_results": {"known_limit": "Where our DFT code holds a lanthanide's 4f shell in the core, it uses pslibrary's PAW files with an added f projector. That projector was set by agreement with VASP, so a repeat in VASP isn't wholly independent. "}, "run_times": ["melt and quench of 2 cells with the learned potential PET-MAD, 64 runs (162 atoms): 2,756 to 5,917 s each on 4 vCPUs (AMD EPYC, Intel Xeon).", "r²SCAN relaxation in our DFT code, 128 runs (162 atoms): 117 to 657 s each on 16 vCPUs (AMD EPYC, Intel Xeon).", "HSE06 single point in our DFT code, 3 runs (162 atoms): 577 to 1,061 s each on 16 vCPUs (AMD EPYC, Intel Xeon)."]}